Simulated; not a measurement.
{"formula": "Ti5Ge3O", "space_group": "P6_3/mcm", "property": "relaxed structure and formation energy", "method": {"name": "r²SCAN", "program": "dft", "known_error": "On alloys and other crystals with few anions or none in our tests, it missed measured formation enthalpies by 0.05 eV per atom and volumes by 1.5% on average. Its competing phases and elements may have used one too. Put on one zero, their energies agreed within 0.13 meV per atom in nine of ten, but about one magnetic run in fifty ended in another state."}, "notes": ["A learned potential took the relaxation's first steps, and DFT finished it. No distortion of lower symmetry was looked for, except any that an order of spins or orbitals brings, so the crystal may be unstable against one.", "The hull is built from a list of measured and predicted phases of these elements, in the same method. Most of those were relaxed by a learned potential and then loosely by DFT, which in a few left the potential's cell as it was.", "In our tests the cohesive energies of 22 transition metals missed by 0.4 eV per atom on average, and a compound carries its elements' errors in proportion.", "The states at the Fermi level are averaged over about 0.1 eV.", "A label such as Ti1 counts that element's sites, in the structure's order.", "The formation energy is relative to ω-Ti (lower in r²SCAN than its usual form), diamond Ge and O₂ molecules.", "Our list of phases has no other structure of this formula, so none was compared."], "values": {"formation_energy_eV_per_atom": -1.257, "energy_above_hull_meV_per_atom": 0, "cohesive_energy_eV_per_atom": 5.47, "band_gap_eV": 0.0, "states_at_fermi_level_per_eV_per_atom": 0.53, "unenhanced_sommerfeld_coefficient_mJ_per_K2_per_mol_of_atoms": 1.24, "density_g_per_cm3": 6.19, "volume_Å3_per_atom": 14.1, "magnetic_order": "none", "dimensions_of_bonding": 3, "is_polar": false, "nearest_neighbours_Å": {"Ti–O": 2.19, "Ti–Ti": 2.61, "Ti–Ge": 2.63}, "neighbours": {"Ti1": "8 Ti (2 at 2.61 and 6 at 3.21 Å) and 6 Ge at 2.63 Å", "Ti2": "2 O at 2.19 Å (73° apart), 5 Ge (2 at 2.64, 1 at 2.70 and 2 at 2.90 Å) and 10 Ti (2 at 3.05, 4 at 3.15 and 4 at 3.21 Å)", "Ge": "9 Ti at 2.63 to 2.90 Å and 2 Ge at 2.97 Å", "O": "6 Ti at 2.19 Å [OTi₆ octahedron]"}, "lowest_mixture_of_other_formulas": [{"formula": "Ti5Ge4", "space_group": "Pnma", "share_of_atoms": 0.6, "formation_energy_eV_per_atom": -0.737, "structure_is_from": "the Materials Project"}, {"formula": "TiO", "space_group": "P-62m", "share_of_atoms": 0.222, "formation_energy_eV_per_atom": -2.804, "structure_is_from": "the Materials Project"}, {"formula": "Ti5Ge3", "space_group": "P6_3/mcm", "share_of_atoms": 0.178, "formation_energy_eV_per_atom": -0.75, "structure_is_from": "the Materials Project"}], "energy_above_that_mixture_meV_per_atom": -58}, "structure": {"cell": {"a": 7.499, "c": 5.211}, "sites": [["Ti", "4d", "1/3", "2/3", 0], ["Ti", "6g", 0.2352, 0, 0.25], ["Ge", "6g", 0.5956, 0, 0.25], ["O", "2b", 0, 0, 0]], "relaxed_in": "r²SCAN", "before_relaxation": {"source": "a guess, made by putting other elements into another crystal's structure, and relaxing or resizing it with learned potentials", "space_group": "P6_3/mcm", "cell": {"a": 7.494, "c": 5.205}, "sites": [["Ti", "4d", "1/3", "2/3", 0], ["Ti", "6g", 0.234, 0, 0.25], ["Ge", "6g", 0.5954, 0, 0.25], ["O", "2b", 0, 0, 0]]}}, "notes_on_the_results": {"notes": ["The relaxed crystal is itself among the listed phases, one built by analogy with a form of La₅Ge₃O.", "No lower state came from starting with parallel or opposed spins."]}, "run_times": {"relaxation_and_ground_state": ["The learned potential PET-MAD, first guess at the structure, which DFT may not use (18 atoms): 14 s on 4 vCPUs (AMD EPYC).", "r²SCAN single point, 6 runs (18 atoms): from 20 s (175 k-points, light settings) to 43 s (175 k-points, spin-polarised, light settings) on 4 vCPUs (AMD EPYC), summing to 3.1 min.", "r²SCAN single point, 6 runs (18 atoms): from 8 s (490 k-points) to 28 s (175 k-points, spin-polarised, light settings) on 16 vCPUs (AMD EPYC), summing to 2.1 min.", "r²SCAN relaxation (18 atoms, 175 k-points, 5 steps): 7 s on 16 vCPUs (AMD EPYC).", "r²SCAN single point with band energies (18 atoms, 216 k-points, bands at 104 k-points): 14 s on 16 vCPUs (AMD EPYC).", "Together these used 53 vCPU-minutes."]}}